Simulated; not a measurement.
{"material": "amorphous SiO₂/largely crystalline HfO₂ with an oxide layer of 50% Dy and 50% Zr, at 10.9×10¹⁴ cations/cm²", "family": "thinner and thicker dipole layers between amorphous silica and largely crystalline hafnia", "design": {"dopant": "Dy", "codopant": "Zr", "share": 50, "cations": 12}, "added_cations_1e14_per_cm2": {"Dy": 5.44, "Zr": 5.44}, "method": "Learned potentials made this structure. NEP89 quenched the two films, and PET-MAD relaxed them, and then, with every mass set to 25 u, melted the middle of the stack at 5000 K, held it at 3200 K for 4.5 ps, cooled it to 1400 K in 9 ps and then to 100 K, and relaxed it. r²SCAN in our DFT code at 500 eV (PAW, Γ point, dipole correction) then relaxed it for up to 12 steps, towards 0.12 eV/Å. Atoms tagged 0 stayed where the potentials put them, and those tagged 2 moved as one body. The undoped stacks' and crystalline oxides' values were calculated beforehand in our DFT code, with the same PAW files. A threshold shift is the vacuum step of a blank, which is the same stack with a layer of HfO₂, less this stack's. The learned potential is poor for open 4f shells, so it melted Y in place of Dy, and only the DFT relaxation tells the two apart. There Dy is trivalent, with its 4f electrons held in the core, so their levels are left out of the gap. The blank's layer has as many cations as this one. What HSE06 adds to the blank is taken from a blank with eight. No cell was tested for whether bonds still join the silica to the hafnia.", "check_against_measurements": "At this dose the method failed its check. With La, Al and Y, mean shifts from the blank were 0.37 V off, where predicting no shift gives 0.29, though the three came out in the measured order. From the stack with no layer, which wasn't the check's zero, they were 0.20 V off. The measured values were interpolated or scaled from other doses, and the other elements and quantities are unchecked at this one. Measured with Dy alone, in other stacks: about −0.25 V from a 1 nm cap, of which an unknown share reached the interface (Van Elshocht et al., Journal of Vacuum Science and Technology B 27, 209, 2009). No measured shift was compared for Zr.", "limits": "There is no silicon channel, gate metal or fixed charge, and the layer was put at the interface by hand. The potentials have no explicit long-range electrostatics. PET-MAD's energies favour large dipoles more than r²SCAN's do, so it probably exaggerates differences between layers. The slab's free faces can set its gap. The melt's height is fixed by an assumed volume for each oxide, which the added thickness mostly repeats.", "note": "This is one small glass. Its step scatters from glass to glass by 0.6 to 1.2 V, depending on the layer, so only the mean of many is a prediction. A state's shares are as our DFT code divides it among the atoms, and another division would give other shares.", "caution": "Some of these results are doubtful; see the notes after them.", "zero_of_the_shifts": "The blank only adds HfO₂ to HfO₂, which should shift nothing, yet its vacuum step lies 0.41 ± 0.05 V from that of the stack with no layer, for an unknown cause. So the zero of these shifts is unsure by about that much, and those from the blank were mostly more negative than the measured ones. This layer's mean shift is negative from the blank and positive from the stack with no layer, so the calculation doesn't show which way it moves a threshold.", "threshold_shift_of_all_cells_V": {"mean": -0.297, "standard_error": 0.068, "cells": 128, "mean_from_the_stack_with_no_layer": 0.113}, "r2SCAN": {"vacuum_step_hafnia_less_silica_eV": -1.591, "slab_gap_eV": 4.135, "highest_filled_state_shares": {"O": 0.95, "Si": 0.02, "Hf": 0.0, "Dy": 0.02, "Zr": 0.01}, "lowest_empty_state_shares": {"O": 0.35, "Si": 0.01, "Hf": 0.02, "Dy": 0.02, "Zr": 0.61}, "threshold_shift_V": 0.534, "largest_force_left_eV_per_angstrom": 0.063, "dopants": {"Dy": {"effective_coordination_number": 5.29, "oxygen_bond_angstrom": 2.258, "share_of_its_oxygens_on_Si": 0.56, "share_of_its_oxygens_on_Hf": 0.3}, "Zr": {"effective_coordination_number": 5.27, "oxygen_bond_angstrom": 2.085, "share_of_its_oxygens_on_Si": 0.38, "share_of_its_oxygens_on_Hf": 0.38}}, "Si_O_Si_bridges": 39, "oxygens_on_one_Si": 18, "O_O_bonds": 0}, "structure_from_the_learned_potentials": {"cell_angstrom": [10.5, 10.5, 31.0], "elements": "O Si O O Si O O O Si O O O Si Si O O Si O O Si Si Si O O O O O O O Si Si O O Si O Si Si O Si O O O O O O O Si O O Si O Si O Si O Si O O O Si O O O Si O O Si Si O O O O O O Hf O O Hf O Hf O Hf O O Hf O O O O O O Hf O O Hf Hf O O Hf O Hf O O O O O O Hf Hf Hf O Hf O Hf Hf O Hf O O O O Hf O O O Hf Hf O O Hf O O O Hf O O Hf O O O Hf O O O O O Dy O Dy Zr O O Zr O O O O Zr O Dy O O Dy O Dy O O Zr O Dy O O O O O Zr Zr", "tags": "111010011110011110000000011011011100110100001000111110100110100100001011222122221211212122112121111122112111112221121122112212211222121112221221111111111111111111111111111111111", "positions_angstrom": [[3.709, 8.002, 15.17], [4.498, 7.893, 16.599], [5.947, 6.11, 9.476], [5.727, 4.44, 7.581], [5.15, 8.539, 11.484], [9.86, 3.636, 6.182], [4.069, 10.345, 7.92], [0.42, 8.733, 16.431], [0.964, 1.658, 12.079], [6.874, 3.695, 9.886], [6.595, 9.093, 11.096], [3.89, 1.062, 5.578], [5.192, 7.603, 6.366], [7.744, 9.839, 10.26], [0.854, 4.891, 10.411], [3.107, 5.978, 9.578], [1.475, 6.174, 9.612], [2.062, 2.992, 5.93], [9.553, 6.292, 6.34], [6.739, 4.906, 8.739], [4.602, 10.347, 6.375], [10.162, 10.208, 6.808], [0.714, 2.523, 8.118], [4.682, 3.587, 5.494], [3.867, 2.398, 7.836], [5.93, 8.172, 19.451], [2.217, 0.663, 12.499], [0.279, 1.008, 6.01], [8.796, 2.232, 9.033], [9.606, 7.646, 10.322], [3.622, 2.554, 6.217], [0.744, 7.435, 10.399], [4.292, 9.757, 12.238], [10.005, 10.155, 16.779], [6.201, 0.14, 6.542], [4.479, 6.776, 9.209], [2.432, 4.269, 15.539], [0.554, 1.424, 10.528], [4.22, 1.172, 8.862], [3.553, 1.072, 10.307], [7.399, 4.626, 5.606], [4.439, 8.884, 5.668], [8.222, 4.952, 8.053], [5.248, 6.187, 5.571], [5.854, 1.47, 9.093], [1.017, 6.368, 8.047], [5.783, 4.693, 5.989], [9.318, 7.638, 8.675], [2.054, 5.796, 12.576], [1.056, 4.672, 12.038], [5.204, 7.332, 12.493], [3.728, 0.773, 11.89], [10.221, 1.416, 13.007], [8.778, 4.847, 6.506], [9.137, 9.152, 10.739], [7.301, 9.563, 7.045], [8.658, 9.953, 6.266], [1.623, 3.151, 12.193], [8.665, 4.109, 16.234], [10.303, 7.266, 7.431], [7.637, 0.903, 10.742], [10.142, 0.188, 8.362], [4.367, 7.405, 7.736], [7.274, 2.099, 9.664], [7.586, 9.566, 8.648], [0.325, 8.695, 6.777], [10.347, 1.604, 9.129], [0.586, 2.57, 6.502], [10.16, 4.651, 12.951], [6.732, 8.081, 6.643], [8.806, 6.596, 11.328], [4.383, 8.111, 10.138], [8.794, 9.509, 23.492], [5.295, 6.786, 23.691], [1.796, 8.261, 25.077], [0.071, 8.099, 21.634], [3.537, 1.865, 25.501], [0.042, 0.424, 23.971], [5.288, 4.257, 23.495], [0.042, 5.673, 23.978], [6.92, 2.893, 21.603], [5.297, 8.26, 25.082], [3.665, 8.068, 21.216], [3.664, 4.334, 14.49], [7.043, 0.422, 23.978], [5.321, 0.139, 19.916], [7.041, 1.862, 25.506], [8.564, 0.166, 19.817], [0.045, 9.556, 25.444], [1.793, 6.786, 23.689], [7.017, 5.411, 21.759], [8.69, 3.961, 21.483], [1.792, 1.537, 23.685], [10.3, 6.015, 17.848], [8.789, 3.009, 25.082], [1.841, 9.201, 21.376], [2.269, 10.32, 19.823], [5.197, 5.581, 19.857], [6.925, 1.48, 20.143], [5.166, 2.779, 19.662], [1.789, 3.008, 25.078], [7.048, 9.556, 25.454], [8.962, 5.278, 20.001], [1.78, 5.303, 19.866], [3.544, 7.116, 25.501], [5.058, 1.582, 15.583], [3.568, 2.898, 21.661], [5.198, 4.14, 21.348], [10.343, 1.49, 19.904], [3.402, 6.561, 19.885], [0.041, 1.861, 25.502], [3.543, 5.673, 23.976], [8.794, 6.787, 23.69], [3.547, 1.393, 20.242], [1.744, 3.933, 21.4], [8.792, 1.539, 23.689], [0.057, 6.662, 20.184], [1.646, 7.871, 19.616], [3.547, 9.558, 25.452], [0.046, 7.114, 25.505], [0.103, 5.402, 21.868], [8.802, 9.247, 21.334], [5.3, 9.507, 23.496], [5.293, 1.535, 23.692], [7.436, 5.639, 18.108], [8.796, 8.26, 25.079], [7.042, 5.672, 23.979], [0.388, 0.183, 18.124], [8.524, 9.6, 16.915], [3.542, 0.423, 23.975], [7.032, 4.304, 25.456], [1.799, 9.508, 23.491], [3.578, 0.092, 21.898], [5.289, 3.01, 25.08], [7.035, 0.155, 21.834], [0.093, 0.139, 21.579], [5.423, 9.206, 21.357], [8.783, 4.259, 23.498], [7.047, 7.112, 25.506], [1.789, 4.257, 23.495], [7.111, 6.622, 20.004], [0.035, 4.304, 25.452], [3.538, 4.308, 25.453], [7.108, 8.076, 21.653], [8.848, 7.827, 19.775], [8.58, 2.752, 19.653], [3.928, 10.424, 14.8], [3.554, 7.348, 17.826], [2.362, 9.443, 17.88], [5.024, 2.465, 17.405], [1.732, 5.766, 15.575], [6.384, 5.522, 14.1], [0.054, 6.764, 16.072], [10.374, 2.858, 21.502], [2.984, 3.591, 16.924], [1.745, 2.336, 20.051], [7.794, 3.555, 13.411], [9.136, 4.254, 18.137], [8.912, 6.414, 14.891], [9.625, 2.737, 14.484], [5.988, 7.315, 16.495], [3.358, 1.354, 18.087], [3.76, 6.376, 13.658], [1.216, 3.194, 15.272], [5.629, 3.236, 14.13], [4.604, 1.709, 12.844], [4.657, 9.515, 16.903], [8.284, 5.507, 13.027], [10.15, 1.026, 15.914], [6.677, 9.635, 17.947], [2.269, 0.283, 15.99], [6.619, 1.368, 18.019], [5.837, 4.011, 16.323], [0.11, 2.84, 18.137], [3.489, 5.416, 21.788], [7.053, 5.582, 16.085], [1.545, 1.938, 16.955]]}, "structure_after_r2SCAN": {"cell_angstrom": [10.5, 10.5, 31.0], "elements": "O Si O O Si O O O Si O O O Si Si O O Si O O Si Si Si O O O O O O O Si Si O O Si O Si Si O Si O O O O O O O Si O O Si O Si O Si O Si O O O Si O O O Si O O Si Si O O O O O O Hf O O Hf O Hf O Hf O O Hf O O O O O O Hf O O Hf Hf O O Hf O Hf O O O O O O Hf Hf Hf O Hf O Hf Hf O Hf O O O O Hf O O O Hf Hf O O Hf O O O Hf O O Hf O O O Hf O O O O O Dy O Dy Zr O O Zr O O O O Zr O Dy O O Dy O Dy O O Zr O Dy O O O O O Zr Zr", "tags": "111010011110011110000000011011011100110100001000111110100110100100001011222122221211212122112121111122112111112221121122112212211222121112221221111111111111111111111111111111111", "positions_angstrom": [[3.898, 8.067, 15.071], [4.704, 7.962, 16.486], [5.946, 6.108, 9.478], [5.727, 4.44, 7.581], [5.176, 8.538, 11.447], [9.86, 3.636, 6.182], [4.069, 10.345, 7.92], [0.639, 8.777, 16.305], [1.002, 1.651, 12.037], [6.872, 3.692, 9.88], [6.614, 9.111, 11.083], [3.89, 1.062, 5.578], [5.192, 7.603, 6.366], [7.766, 9.849, 10.251], [0.855, 4.895, 10.384], [3.113, 5.976, 9.573], [1.484, 6.183, 9.605], [2.062, 2.992, 5.93], [9.553, 6.292, 6.34], [6.739, 4.906, 8.739], [4.602, 10.347, 6.375], [10.162, 10.208, 6.808], [0.714, 2.523, 8.118], [4.682, 3.587, 5.494], [3.867, 2.398, 7.836], [6.128, 8.242, 19.302], [2.245, 0.663, 12.482], [0.279, 1.008, 6.01], [8.8, 2.235, 9.034], [9.633, 7.672, 10.302], [3.622, 2.554, 6.217], [0.767, 7.458, 10.382], [4.317, 9.745, 12.212], [10.2, 10.183, 16.638], [6.201, 0.14, 6.542], [4.479, 6.776, 9.209], [2.57, 4.299, 15.412], [0.608, 1.398, 10.489], [4.22, 1.172, 8.862], [3.555, 1.082, 10.3], [7.399, 4.626, 5.606], [4.439, 8.884, 5.668], [8.222, 4.952, 8.053], [5.248, 6.187, 5.571], [5.856, 1.468, 9.098], [1.017, 6.368, 8.047], [5.783, 4.693, 5.989], [9.318, 7.638, 8.675], [2.137, 5.81, 12.481], [1.12, 4.679, 11.998], [5.269, 7.305, 12.416], [3.747, 0.764, 11.869], [10.233, 1.419, 12.926], [8.778, 4.847, 6.506], [9.164, 9.172, 10.732], [7.301, 9.563, 7.045], [8.658, 9.953, 6.266], [1.661, 3.147, 12.145], [8.791, 4.145, 16.112], [10.303, 7.266, 7.431], [7.651, 0.91, 10.739], [10.142, 0.188, 8.362], [4.367, 7.405, 7.736], [7.277, 2.098, 9.66], [7.586, 9.566, 8.648], [0.325, 8.695, 6.777], [10.347, 1.604, 9.129], [0.586, 2.57, 6.502], [10.256, 4.686, 12.94], [6.732, 8.081, 6.643], [8.836, 6.606, 11.273], [4.388, 8.129, 10.112], [8.981, 9.575, 23.313], [5.482, 6.852, 23.512], [1.983, 8.326, 24.898], [0.251, 8.161, 21.461], [3.724, 1.93, 25.322], [0.228, 0.49, 23.792], [5.475, 4.322, 23.316], [0.229, 5.738, 23.799], [7.093, 2.957, 21.44], [5.484, 8.325, 24.903], [3.854, 8.132, 21.047], [3.793, 4.336, 14.348], [7.23, 0.488, 23.799], [5.499, 0.198, 19.741], [7.228, 1.928, 25.327], [8.738, 0.212, 19.64], [0.232, 9.621, 25.265], [1.98, 6.851, 23.51], [7.208, 5.474, 21.583], [8.867, 4.021, 21.312], [1.978, 1.602, 23.506], [10.473, 6.07, 17.668], [8.976, 3.074, 24.903], [2.025, 9.254, 21.208], [2.437, 10.38, 19.666], [5.376, 5.646, 19.699], [7.105, 1.543, 19.979], [5.347, 2.835, 19.498], [1.976, 3.074, 24.899], [7.235, 9.621, 25.275], [9.164, 5.334, 19.835], [1.962, 5.353, 19.689], [3.731, 7.182, 25.322], [5.278, 1.602, 15.466], [3.75, 2.964, 21.491], [5.377, 4.197, 21.174], [10.517, 1.547, 19.744], [3.577, 6.618, 19.728], [0.228, 1.927, 25.323], [3.73, 5.739, 23.797], [8.981, 6.852, 23.511], [3.719, 1.449, 20.077], [1.923, 3.994, 21.225], [8.979, 1.605, 23.51], [0.24, 6.726, 20.012], [1.834, 7.926, 19.455], [3.734, 9.624, 25.274], [0.233, 7.179, 25.326], [0.294, 5.468, 21.694], [8.982, 9.299, 21.16], [5.487, 9.572, 23.317], [5.48, 1.601, 23.513], [7.597, 5.664, 17.99], [8.983, 8.325, 24.9], [7.229, 5.737, 23.8], [0.575, 0.222, 17.981], [8.732, 9.596, 16.768], [3.729, 0.488, 23.796], [7.219, 4.37, 25.277], [1.986, 9.573, 23.312], [3.761, 0.154, 21.724], [5.476, 3.076, 24.902], [7.217, 0.221, 21.656], [0.272, 0.202, 21.413], [5.608, 9.267, 21.183], [8.97, 4.324, 23.319], [7.233, 7.178, 25.328], [1.976, 4.323, 23.316], [7.291, 6.675, 19.838], [0.221, 4.37, 25.273], [3.725, 4.373, 25.274], [7.293, 8.139, 21.501], [9.028, 7.881, 19.606], [8.753, 2.807, 19.5], [4.128, 10.449, 14.686], [3.761, 7.401, 17.699], [2.554, 9.492, 17.733], [5.198, 2.5, 17.271], [1.915, 5.815, 15.437], [6.507, 5.554, 14.015], [0.213, 6.83, 15.906], [10.552, 2.922, 21.331], [3.144, 3.624, 16.783], [1.922, 2.396, 19.886], [7.895, 3.561, 13.317], [9.321, 4.298, 17.99], [9.022, 6.457, 14.81], [9.73, 2.783, 14.404], [6.199, 7.404, 16.383], [3.529, 1.393, 17.939], [3.82, 6.398, 13.606], [1.346, 3.239, 15.154], [5.758, 3.252, 14.024], [4.651, 1.682, 12.814], [4.849, 9.582, 16.79], [8.36, 5.528, 12.962], [10.323, 1.058, 15.787], [6.882, 9.704, 17.806], [2.449, 0.326, 15.847], [6.82, 1.425, 17.862], [5.964, 4.064, 16.212], [0.275, 2.878, 17.984], [3.664, 5.479, 21.614], [7.194, 5.627, 15.982], [1.72, 1.968, 16.812]]}, "notes_on_the_results": {"known_limit": "Where our DFT code holds a lanthanide's 4f shell in the core, it uses pslibrary's PAW files with an added f projector. That projector was set by agreement with VASP, so a repeat in VASP isn't wholly independent. "}, "run_times": ["melt and quench of 2 cells with the learned potential PET-MAD, 64 runs (177 atoms): 2,281 to 5,021 s each on 4 vCPUs (AMD EPYC, Intel Xeon).", "r²SCAN relaxation in our DFT code, 128 runs (177 atoms): 111 to 1,542 s each on 16 vCPUs (AMD EPYC, Intel Xeon).", "HSE06 single point in our DFT code, 4 runs (177 atoms): 526 to 774 s each on 16 vCPUs (AMD EPYC)."]}